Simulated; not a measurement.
{"formula": "Ca3IrZn2", "space_group": "Pnma", "property": "plasma frequency and Fermi velocity", "method": {"name": "r²SCAN", "program": "The DFT code and BoltzTraP2 26.3.1", "known_error": "In our tests on 28 metals, its plasma frequencies missed the measured ones by 13% in the median and were mostly too high, most of all in the magnets Fe and FeSn, at 1.7 and 2.6 times the measured."}, "notes": ["BoltzTraP2 interpolated the bands from 2816 irreducible k-points. The sums over the Fermi surface are at 300 K, without spin–orbit coupling. The plasma frequency is Drude's, unscreened. All electrons are taken to have one mean free path λ, which isn't calculated. Correlations that make electrons heavier are left out."], "values": {"plasma_frequency_eV": 2.35, "rms_fermi_velocity_1e5_m_per_s": 3.03, "resistivity_times_mean_free_path_1e-16_ohm_m2": 29.0, "lowest_plasma_frequency_eV": 1.78, "highest_plasma_frequency_eV": 3.12, "resistivity_times_mean_free_path_along_best_axis_1e-16_ohm_m2": 18.0, "resistivity_times_mean_free_path_along_worst_axis_1e-16_ohm_m2": 44.9}, "structure": {"cell": {"a": 11.981, "b": 4.232, "c": 12.074}, "sites": [["Ca", "4c", 0.055, 0.25, 0.1264], ["Ca", "4c", 0.2236, 0.25, 0.7902], ["Ca", "4c", 0.3878, 0.25, 0.0471], ["Ir", "4c", 0.1243, 0.25, 0.3677], ["Zn", "4c", 0.2972, 0.25, 0.4844], ["Zn", "4c", 0.4754, 0.25, 0.8121]], "relaxed_in": "r²SCAN", "starting_structure": "a calculated one from the Alexandria database"}, "ground_state": {"method": "r²SCAN", "program": "dft", "energy_above_hull_meV_per_atom": 0, "magnetic_order": "none"}, "notes_on_the_results": {"notes": ["The plasma frequency is 3.12 eV along b, 1.93 along a and 1.78 along c, with a root mean square of 2.35. On their own k-mesh, these sums have 0.59 states per eV and atom at the Fermi level.", "The resistivity times λ is 18.0 × 10⁻¹⁶ Ω m² along b, 38.9 along a and 44.9 along c, with a harmonic mean of 29.0."]}, "run_times": {"this_property": ["r²SCAN single point with band energies, 14 runs (24 atoms, 84 k-points): from 20 s (bands at 32 k-points) to 2.6 min (bands at 938 k-points) on 16 vCPUs, summing to 20 min.", "BoltzTraP2, band interpolation and Boltzmann transport, 6 runs (24 atoms, 14 bands): from 2 s (32 irreducible k-points) to 58 s (2,816 irreducible k-points) on 4 vCPUs (AMD EPYC), summing to 78 s.", "Together these used 5.6 vCPU-hours."]}}